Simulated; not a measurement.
{"formula": "Cu5O4(PO4)2", "space_group": "P-1", "property": "altermagnetism and spin splitting", "method": {"name": "r²SCAN", "program": "dft", "known_error": "Its classing of a given order agreed with a second analysis for all 137 antiferromagnets in our tests, so it is as sure as the calculated order and structure."}, "notes": ["These values belong to the calculated collinear order, which may well not be the real one, and another order would have others.", "In the calculated order, spins are opposed in all of the Cu2–Cu3 pairs at 4.37 Å and in none of the Cu2–Cu2 pairs at 4.51 Å. An element's sites are numbered as they come in the structure. The real crystal's pattern can be another.", "The remaining notes are on the crystal's structure and ground state.", "r²SCAN can choose the wrong magnetic order, or give one to a crystal that really has none."], "caution": "The crystal's structure or ground state is in some doubt; see the notes after the results.", "values": {"is_altermagnet": false, "largest_spin_moment_within_a_sphere_μB": 0.98}, "structure": {"cell": {"a": 4.506, "b": 5.835, "c": 8.141, "alpha": 75.49, "beta": 85.38, "gamma": 85.5}, "sites": [["Cu", "1a", 0, 0, 0], ["Cu", "1b", 0, 0, 0.5], ["Cu", "1c", 0, 0.5, 0], ["Cu", "2i", 0.0576, 0.5439, 0.3286], ["P", "2i", 0.4947, 0.1676, 0.2329], ["O", "2i", 0.1192, 0.2843, 0.8652], ["O", "2i", 0.1569, 0.3174, 0.5198], ["O", "2i", 0.3007, 0.41, 0.1778], ["O", "2i", 0.276, 0.9737, 0.3005], ["O", "2i", 0.2891, 0.7979, 0.6428], ["O", "2i", 0.3436, 0.8476, 0.9374]], "relaxed_in": "r²SCAN", "starting_structure": "a calculated one from the Alexandria database"}, "ground_state": {"method": "r²SCAN", "program": "dft", "energy_above_hull_meV_per_atom": 92, "magnetic_order": "antiferromagnetic"}, "notes_on_the_results": {"notes": ["It isn't an altermagnet, since a translation takes one spin's atoms to the other's, which makes the two spins' bands the same at every k-point. None of the orders that were searched is one.", "The remaining notes are on the crystal's structure and ground state.", "Without a U, the gap in r²SCAN of a compound with moments on an open d shell can be several times too narrow."]}}